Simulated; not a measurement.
{"formula": "BiF3", "space_group": "Pnma", "property": "relaxed structure and formation energy", "method": {"name": "r²SCAN", "program": "dft", "known_error": "On oxides and halides in our tests, it missed measured formation enthalpies by 0.07 eV per atom and volumes by 1% on average. Its competing phases and elements may have used any of our builds. Put on one zero, their energies agreed within 0.13 meV per atom in nine of ten, but about one magnetic run in fifty ended in another state."}, "notes": ["The values with spin–orbit coupling rest on a further run, with no atom moved. All the others leave it out. In our tests on four compounds of Pb, formation energies lay 0.12 eV per atom below measured enthalpies on average without the coupling, and 0.03 below with it.", "The hull is built from a list of measured and predicted phases of these elements, in the same method. Most of those were relaxed by a learned potential and then loosely by DFT, which in a few left the potential's cell as it was.", "Without spin–orbit coupling, which lowers free atoms of Tl, Pb, Bi and Po, the cohesive energy is too high.", "A label such as F1 counts that element's sites, in the structure's order.", "A crystal with this formula and space group has been made, but this one began from another, predicted structure, and needn't have the same arrangement of atoms.", "The formation energy is relative to rhombohedral Bi and F₂ molecules.", "Without spin–orbit coupling, the gap in r²SCAN of a compound of Pb, Bi or Po can be far wider than the real one, as it is in PbTe and Bi₂Te₃.", "With spin–orbit coupling a gap in r²SCAN is usually too narrow, so it needn't be nearer the real one than the gap without."], "structure": {"cell": {"a": 7.277, "b": 4.09, "c": 7.132}, "sites": [["Bi", "4c", 0.2239, 0.25, 0.1049], ["F", "4c", 0.0589, 0.25, 0.3695], ["F", "4c", 0.2084, 0.25, 0.7607], ["F", "4c", 0.4058, 0.25, 0.4685]], "relaxed_in": "r²SCAN", "before_relaxation": {"source": "a calculated one from the Open Quantum Materials Database", "space_group": "Pnma", "cell": {"a": 7.44, "b": 3.857, "c": 6.895}, "sites": [["Bi", "4c", 0.2431, 0.25, 0.0709], ["F", "4c", 0.083, 0.25, 0.366], ["F", "4c", 0.1708, 0.25, 0.7451], ["F", "4c", 0.4096, 0.25, 0.4806]]}}, "values": {"formation_energy_eV_per_atom": -2.592, "energy_above_hull_meV_per_atom": 21, "cohesive_energy_eV_per_atom": 3.82, "band_gap_eV": 5.9, "gap_is_direct": false, "least_direct_gap_eV": 6.03, "density_g_per_cm3": 8.32, "volume_Å3_per_atom": 13.27, "magnetic_order": "none", "formation_energy_with_spin_orbit_eV_per_atom": -2.436, "band_gap_with_spin_orbit_eV": 4.8, "least_direct_gap_with_spin_orbit_eV": 4.8, "dimensions_of_bonding": 3, "is_polar": false, "nearest_neighbours_Å": {"Bi–F": 2.24}, "neighbours": {"Bi": "9 F (8 at 2.24 to 2.46 and 1 at 2.91 Å) [2 more F at 3.08 Å]", "F1": "2 Bi at 2.24 and 2.44 Å (127° apart)", "F2": "3 Bi (2 at 2.38 and 1 at 2.46 Å)", "F3": "4 Bi (1 at 2.37, 2 at 2.45 and 1 at 2.91 Å)"}, "lowest_mixture_of_other_formulas": [{"formula": "Bi2F7", "space_group": "P2_1/m", "share_of_atoms": 0.964, "formation_energy_eV_per_atom": -2.383, "structure_is_by_analogy": true}, {"formula": "Bi", "share_of_atoms": 0.036}], "energy_above_that_mixture_meV_per_atom": -294}, "measured": ["Measured on BiF3 (phase not stated): cohesive energy 3.47 eV per atom (heats of formation).", "Measured on BiF3 (phase not stated): density 8.25 g/cm³ (293 K).", "Measured on BiF3 (cubic, Fm-3m): density 8.3 g/cm³ (298 K).", "Measured on BiF3 (phase not stated): density 8.3 g/cm³.", "Measured: formation enthalpy -899.6 kJ/mol, or -2.331 eV/atom (solution calorimetry).", "Measured: formation enthalpy -899.6 kJ/mol (solution calorimetry).", "Measured on BiF3 (Fm-3m): volume 12.10 Å³/atom (295 K, diffraction).", "Measured on BiF3 (Fm-3m): volume 12.09 Å³/atom (295 K, diffraction)."], "notes_on_the_results": {"notes": ["DFT reaches this structure both by itself and after a learned potential has taken the relaxation's first steps. No distortion of lower symmetry was looked for, except any that an order of spins or orbitals brings, so the crystal may be unstable against one.", "Through its 9 F, Bi shares edges with 10 Bi.", "The crystal lies 21 meV per atom above another structure of this formula, in space group Pnma too but with its atoms arranged differently. That structure has a formation energy of −2.612 eV per atom and 13.9 Å³ per atom, and is listed with 16 atoms in its primitive cell. On its own mesh of k-points, that structure's gap is 5.3 eV in r²SCAN.", "No moments survive from a start with parallel spins.", "The band gap is indirect, from the zone-boundary point k = (0, 0.5, 0) to a point near k = (0.5, 0.48, 0.5). The least direct gap lies at a point near k = (0.38, 0.48, 0.44). Here k is in the reciprocal axes of the conventional cell."]}, "run_times": {"relaxation_and_ground_state": ["The learned potential PET-MAD, first guess at the structure, which DFT may not use (16 atoms): 11 s on 4 vCPUs (AMD EPYC).", "r²SCAN single point, 4 runs (16 atoms): from 6 s (45 k-points) to 17 s (192 k-points) on 4 vCPUs (AMD EPYC), summing to 43 s.", "r²SCAN relaxation, 3 runs (16 atoms): from 7 s (45 k-points, 2 steps) to 13 s (54 k-points, 6 steps) on 4 vCPUs (AMD EPYC), summing to 30 s.", "r²SCAN single point with band energies (16 atoms, 54 k-points, bands at 69 k-points): 5 s on 16 vCPUs (AMD EPYC).", "r²SCAN single point with band energies, 2 runs (16 atoms, 54 k-points): 10 s (bands at 29 k-points) and 11 s (bands at 35 k-points) on 4 vCPUs (AMD EPYC).", "r²SCAN+SOC single point with band energies, 2 runs (16 atoms, 45 k-points): 9 s (with a search for the band edges over many further k-points) and 11 s (bands at 14 k-points) on 16 vCPUs (AMD EPYC).", "Together these used 14 vCPU-minutes."]}}